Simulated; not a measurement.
{"material": "amorphous Si₆₉B₃₁ oxynitride with 15% N", "nominal_atomic_percent": {"B": 11.41, "N": 9.48, "O": 53.71, "Si": 25.4}, "how_its_cells_were_made": "The learned potential PET-MAD-S 1.6 cooled 6 melts of about 100 atoms (starting temperature 4000 to 4400 K) at 110 to 120 K/ps, with its pressure corrected to DFT's, to 45% of their starting temperature, and then to 300 K in a few ps. VASP, in r²SCAN+rVV10 without spin, then relaxed each glass's atoms and volume at 0 K. Springs kept the hot anions from pairing. So fast a quench leaves more disorder than a real glass has, and the composition may really crystallise or unmix.", "caution": "Some of these results are doubtful; see the notes after them.", "cell": "Number 4 of 6. One cell's values scatter about the glass's.", "atoms_in_the_cell": {"B": 12, "N": 10, "O": 55, "Si": 26}, "structure": {"method": "A learned potential's quench, last relaxed in r²SCAN+rVV10 by our DFT code.", "cubic_cell_side_angstrom": 11.814, "positions_angstrom": {"B": [[5.5, 2.91, 3.01], [8.58, 9.95, 2.03], [4.74, 5.42, 2.53], [7.22, 0.21, 10.46], [10.62, 10.58, 1.17], [0.35, 4.42, 1.71], [11.65, 7.89, 9.59], [5.84, 7.57, 3.4], [0.93, 1.89, 2.11], [2.2, 1.48, 11.7], [7.68, 5.67, 7.96], [0.99, 8.11, 7.3]], "N": [[5.85, 8.88, 3.85], [5.77, 9.59, 0.08], [11.38, 4.9, 0.56], [4.27, 7.33, 11.05], [0.07, 3.01, 1.85], [6.35, 8.24, 9.39], [2.77, 9.6, 0.28], [5.68, 6.35, 3.03], [3.58, 5.91, 1.72], [9.1, 3.08, 1.04]], "O": [[1.84, 7.3, 6.61], [10.81, 11.34, 2.3], [1.27, 10.75, 9.96], [4.5, 6.33, 8.48], [4.28, 6.36, 5.91], [0.57, 7.57, 8.49], [3.57, 9.04, 2.7], [8.44, 9.5, 3.3], [7.94, 11.4, 7.48], [5.02, 1.81, 3.71], [0.82, 1.11, 3.24], [8.71, 8.91, 8.06], [10.0, 10.24, 6.25], [6.93, 1.98, 7.38], [5.29, 4.16, 7.03], [11.0, 2.48, 11.04], [1.35, 10.38, 2.45], [5.2, 11.67, 1.94], [1.51, 7.75, 1.93], [2.47, 6.64, 4.12], [6.74, 11.45, 4.1], [1.11, 5.16, 2.54], [3.88, 10.0, 10.02], [9.61, 1.56, 7.79], [0.18, 10.83, 4.7], [7.56, 9.51, 5.78], [8.54, 6.43, 8.71], [7.7, 4.32, 8.09], [8.37, 8.44, 10.68], [11.45, 6.96, 10.55], [6.76, 2.72, 2.46], [11.8, 0.11, 7.07], [1.8, 2.46, 10.84], [11.35, 10.79, 0.05], [4.22, 11.11, 4.29], [2.99, 0.46, 11.21], [7.42, 10.72, 10.12], [7.66, 10.79, 1.48], [4.15, 4.62, 11.19], [6.73, 6.3, 7.16], [10.69, 11.7, 9.45], [11.07, 9.12, 9.74], [6.51, 0.52, 11.6], [0.6, 9.33, 6.84], [6.49, 3.66, 0.09], [6.29, 5.68, 10.23], [9.65, 9.62, 1.24], [1.89, 1.43, 1.21], [3.51, 8.8, 5.32], [5.68, 3.23, 9.43], [7.75, 1.17, 9.67], [0.45, 4.5, 9.85], [0.24, 2.1, 8.7], [1.9, 6.01, 11.46], [4.79, 4.05, 2.83]], "Si": [[4.2, 9.02, 11.34], [2.16, 6.38, 2.56], [8.07, 7.91, 9.14], [8.56, 10.03, 6.93], [5.33, 6.93, 9.75], [6.93, 9.27, 10.66], [0.35, 11.39, 3.21], [11.04, 0.93, 8.25], [5.32, 0.23, 3.53], [5.64, 4.26, 10.67], [7.55, 3.14, 1.14], [4.23, 9.5, 4.08], [6.21, 11.09, 0.84], [2.64, 10.76, 10.8], [0.43, 2.9, 10.08], [11.51, 10.57, 10.27], [3.46, 5.97, 0.01], [8.09, 1.07, 8.07], [10.67, 3.28, 0.61], [5.17, 5.79, 7.1], [2.22, 9.21, 1.83], [7.19, 9.88, 4.27], [6.37, 3.38, 7.96], [0.37, 5.61, 11.06], [3.0, 7.26, 5.5], [11.57, 10.57, 6.23]]}}, "density": {"method": "The volume that VASP's r²SCAN+rVV10 gave after the learned potential's quench.", "known_error": "It was 4% from the measured density (root mean square) in 45 oxide glasses and dense films.", "caution": "Some of these results are doubtful; see the notes after them.", "g_per_cm3": 1.89, "notes_on_the_results": {"caution": ["In this cell, 14% of the volume lies over 2.2 Å from any atom, where another cell of this glass has 4%. Such holes can put the density, the conductivity and the dielectric constants far under a dense film's."]}}, "thermal_conductivity": {"method": "Calculated by the harmonic theory of Allen and Feldman, in r²SCAN+rVV10 without spin, by our plane-wave PAW DFT code. That relaxed the cell's atoms again at its volume, to 0.003 eV/Å, and found its force constants by perturbation theory, at 500 eV and Γ. They were interpolated to 4×4×4 wavevectors, with the long-ranged forces of the Born charges. A mode's diffusivity sums its couplings to the others by the heat flux, and we gave that sum's delta function a Gaussian's standard deviation of 1.7 meV, which is four spacings of the lower half of the modes. The modes have Bose–Einstein statistics, and the structure is frozen at every temperature. Anharmonicity, the long free paths of sound waves, any electrons' heat and a film's interfaces are left out.", "known_error": "It usually reads low, and it failed its check on films. For about 55 bulk oxide glasses at room temperature, it gave a median 0.8 of the measured value, and 0.65 to 1.1 for eight in ten. About a quarter of those were measured as diffusivities, which we multiplied by our own heat capacities. For 19 oxide and nitride films the median was 0.8 too, but that range was 0.5 to 1.6, and it predicted the changes between one laboratory's films no better than assuming none. In–Zn and In–Ga–Zn oxides read 0.45 to 0.75, and no oxide of Hf or Zr could be checked. Other temperatures are nearly unchecked, and the cold values can be much lower still, as Si₃N₄'s was at 100 K.", "at_300_k_w_per_m_k": 0.703, "along_x_y_and_z_at_300_k_w_per_m_k": [0.625, 0.753, 0.732], "by_temperature_w_per_m_k": {"100 K": 0.336, "150 K": 0.474, "200 K": 0.574, "250 K": 0.647, "300 K": 0.703, "400 K": 0.783, "500 K": 0.834, "600 K": 0.869}}, "dielectric_response": {"method": "Perturbation theory in r²SCAN+rVV10 by our DFT code, on a shifted 2×2×2 mesh, with the ions' part from the harmonic modes at Γ. One soft mode can dominate that part in a cell.", "known_error": "These weren't themselves checked against measurements. In 356 oxide cells both constants were a median 2% above those of a method in VASP, whose static constant erred by about 25% against measured oxides. That one was 1.6 to 1.8 times too high for five of nine films with much La or Zr, and only 0.4 to 0.6 of the four highest measured constants, those of Nb₂O₅, SrTa₂O₆, LaLuO₃ and a bismuth borate.", "electronic_dielectric_constant": 2.12, "static_dielectric_constant": 3.47, "mean_born_charges_e": {"B": 2.14, "N": -1.86, "O": -1.58, "Si": 3.07}}, "notes_on_the_results": {"caution": ["In this cell, as last relaxed in r²SCAN+rVV10 by our DFT code, boron has only two neighbours within 2 Å at 1 of 12 sites. The learned potential's fast quench often leaves such atoms, which a real glass needn't have. In r²SCAN+rVV10, cells with them typically have a harmonic mode at 1,800 to 2,100 cm⁻¹, which cells without them lack."]}, "run_times": ["r²SCAN+rVV10 relaxation, perturbation theory with a field and Allen–Feldman sums in our DFT code (103 atoms): 1,162 s on 16 vCPUs (AMD EPYC)."]}